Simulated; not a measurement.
{"formula": "Sc5Al2Sb", "space_group": "I4/mcm", "property": "Mössbauer parameters", "of": {"nucleus": "121Sb"}, "method": {"name": "r²SCAN", "program": "dft", "known_error": "In our tests its isomer shifts missed 16 measured ones by 0.5 mm/s on average, and its quadrupole couplings missed 83 measured ones of various elements, three of them Sb's, by 10% in the median."}, "notes": ["The parameters are for atoms at rest. Velocities are for the γ ray of 37.13 keV. The coupling is eQVzz, for the ground level's tabulated quadrupole moment Q of −543 mb (Stone, IAEA, INDC(NDS)-0833, 2021).", "The isomer shift is against InSb, from the density at the nucleus by a straight line that is fitted to the measured shifts of 16 sites. In our tests that line put InSb itself at +0.47 mm/s, and not at zero. How well it ranks similar crystals hasn't been tested.", "Spin–orbit coupling is left out, which can move the gradients at and beside Sb. In our tests it moved some heavy elements' by next to nothing, and Bi's in Bi₂Se₃ by over half."], "values": {"sites": {"Sb": {"isomer_shift_mm_per_s": 1.78, "quadrupole_coupling_mm_per_s": 3.87, "Vzz_1e21_V_per_m2": -8.82, "asymmetry": 0, "Vzz_axis": "along c (towards a neighbouring Sc)"}}}, "structure": {"cell": {"a": 7.656, "c": 11.921}, "sites": [["Sc", "4c", 0, 0, 0], ["Sc", "16l", 0.1565, 0.6565, 0.1482], ["Al", "8h", 0.3617, 0.8617, 0], ["Sb", "4a", 0, 0, 0.25]], "relaxed_in": "r²SCAN", "starting_structure": "a calculated one from the Alexandria database"}, "ground_state": {"method": "r²SCAN", "program": "dft", "energy_above_hull_meV_per_atom": 35, "magnetic_order": "none"}, "notes_on_the_results": {"notes": ["By Löwdin's projections, Sb's valence shell holds 1.56 s and 4.04 p electrons, of which the p orbital along the axis of Vzz holds 1.38 electrons, and the two across it 1.33 each on average. These counts move charge from anions to cations, so they compare only between sites with like neighbours, and to about 0.03 electron. In our tests an imbalance of under 0.2 electron followed the gradient poorly. In a few test crystals an s electron was worth about −19 mm/s of shift, and a p electron +1."]}, "run_times": {"this_property": ["r²SCAN single point with electric field gradients (16 atoms, 600 k-points): 11 s on 16 vCPUs (AMD EPYC).", "r²SCAN single point with electric field gradients (16 atoms, 245 k-points): 22 s on 4 vCPUs (AMD EPYC).", "r²SCAN single point (16 atoms, 245 k-points): 30 s on 4 vCPUs (AMD EPYC).", "Together these used 6.4 vCPU-minutes."]}}